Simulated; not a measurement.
{"formula": "KCN", "space_group": "Pmmn", "property": "relaxed structure and ground state", "method": {"name": "RPBE", "program": "dft", "in_general": "The crystal is relaxed with density functional theory in a plane-wave PAW code, using RPBE, a GGA functional, with spin. DFT starts from a learned potential's guess (PET-MAD or PET-OMat) where that lies near the starting structure, and from the starting structure too where the guess goes far. A few collinear magnetic orders are tried wherever a moment survives, and the relaxation keeps the starting symmetry unless such an order lowers it. All this is at 0 K, for perfectly ordered crystals, without zero-point energy, spin–orbit coupling, a Hubbard U or long-range dispersion forces.", "caveats": ["At room temperature it is cubic, with its CN ions oriented at random. This is the ordered orthorhombic form that it takes when cold."]}, "structure": {"origin_choice": 2, "cell": {"a": 4.402, "b": 6.487, "c": 5.449}, "sites": [["K", "2a", 0.25, 0.25, 0.2328], ["C", "2b", 0.25, 0.75, 0.3501], ["N", "2b", 0.25, 0.75, 0.1332]], "relaxed_in": "RPBE", "starting_structure": "a calculated one from the Materials Cloud three-dimensional crystals database, as copied in the data set Massive Atomic Diversity", "before_relaxation": {"space_group": "Pmmn", "origin_choice": 2, "cell": {"a": 4.145, "b": 6.061, "c": 5.267}, "sites": [["K", "2a", 0.25, 0.25, 0.2275], ["C", "2b", 0.25, 0.75, 0.3602], ["N", "2b", 0.25, 0.75, 0.1366]]}}, "values": {"volume_Å3_per_atom": 25.93, "density_g_per_cm3": 1.39, "formation_energy_eV_per_atom": -0.29, "band_gap_eV": 5.51, "least_direct_gap_eV": 5.66, "magnetic_order": "none"}, "notes_on_the_results": {"notes": ["Relaxed KCN: space group Pmmn, 6 atoms in the primitive cell, 25.93 Å³ per atom, 1.39 g/cm³", "Neighbours: K has 4 N (2 at 2.97 and 2 at 3.29 Å) and 4 C (2 at 3.16 and 2 at 3.31 Å) [2 more C at 3.86 Å]. C has 1 N at 1.18 Å and 4 K (2 at 3.16 and 2 at 3.31 Å). N has 1 C at 1.18 Å and 4 K (2 at 2.97 and 2 at 3.29 Å).", "Formation energy: −0.290 eV per atom, from bcc K (space group Im-3m), graphite (space group P6_3/mmc) and N₂ molecules.", "Magnetism: no moments survive from a start with parallel spins.", "Band gap (RPBE): 5.51 eV, indirect, from the zone-boundary point k = (0, 0, 0.5) to Γ. The least direct gap is 5.66 eV, at a point near k = (0, 0, 0.33). Here k is in the reciprocal axes of the conventional cell."]}, "run_times": {"this_calculation": ["RPBE single point (6 atoms, 72 k-points, spin-polarised): 4 s on 4 vCPUs (AMD EPYC).", "RPBE relaxation, 3 runs (6 atoms): from 9 s (72 k-points, 4 steps) to 10 s (240 k-points, 2 steps) on 4 vCPUs, summing to 29 s.", "RPBE single point with band energies, 2 runs (6 atoms, 72 k-points): 3 s (bands at 26 k-points) and 5 s (bands at 91 k-points) on 4 vCPUs (Intel Xeon).", "Together these used 2.7 vCPU-minutes."]}}